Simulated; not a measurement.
{"formula": "NaPr2RuO6", "space_group": "P2_1/c", "property": "band gap", "method": {"name": "HSE06, without phonons or spin–orbit coupling", "program": "our DFT code", "known_error": "In our one test on a magnet of a 4d or 5d metal HSE06's gap was about 2 eV wider than the measured one, and in 44 magnetic insulators of 3d metals it missed by 0.7 eV on average."}, "notes": ["Real 4f levels can lie within the gap, and absorb light below it.", "Excitations within a partly filled d shell can absorb light far below this gap.", "Coordinates of k are in the reciprocal axes of the conventional cell.", "The remaining notes are on the crystal's structure and ground state.", "Pr is calculated as trivalent, with its 4f electrons held in the core, so their moment and levels are left out. Its PAW file is pslibrary's, regenerated with an added f projector that was set by agreement with VASP.", "Pr's filled 4f level can really lie above the anions' bands, and narrow the gap greatly. Pr₂O₃'s measured optical gap is 3.9 eV (quoted by Boust et al., arXiv:2110.00400), while in our test HSE06 gave 5.3 with Pr's 4f shell frozen.", "r²SCAN can choose the wrong magnetic order, or give one to a crystal that really has none."], "caution": "The crystal's structure or ground state is in some doubt; see the notes after the results.", "values": {"band_gap_eV": 2.77, "gap_type": "indirect", "valence_top_at": "zone-boundary point k = (0.5, 0.5, 0)", "conduction_bottom_at": "zone-boundary point k = (0, 0, 0.5)", "least_direct_gap_eV": 2.87, "least_direct_gap_at": "zone-boundary point k = (0.5, 0.5, 0)"}, "structure": {"cell": {"a": 5.538, "b": 5.943, "c": 9.63, "beta": 124.28}, "sites": [["Na", "2a", 0, 0, 0], ["Pr", "4e", 0.2283, 0.0708, 0.7476], ["Ru", "2d", 0.5, 0, 0.5], ["O", "4e", 0.1616, 0.1744, 0.4509], ["O", "4e", 0.27, 0.7205, 0.4374], ["O", "4e", 0.3787, 0.0425, 0.2685]], "relaxed_in": "r²SCAN", "starting_structure": "a measured one from the Crystallography Open Database"}, "ground_state": {"method": "r²SCAN", "program": "our DFT code", "energy_above_hull_meV_per_atom": 0, "band_gap_eV": 1.48, "magnetic_order_without_4f_moments": "antiferromagnetic"}, "notes_on_the_results": {"notes": ["The remaining notes are on the crystal's structure and ground state.", "The ground state leaves out spin–orbit coupling, which is strong on Ru, and can change or remove the moments, and with them the order and any gap."]}, "run_times": {"this_property": ["Our DFT code, HSE06 single point with band energies (20 atoms, 36 k-points, bands at 7 k-points, spin-polarised): 8.7 min on 16 vCPUs (AMD EPYC)."]}}